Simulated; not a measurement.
{"formula": "NaTl2AlBr6", "space_group": "P-3m1", "property": "spin–orbit splittings at the band edges", "method": {"name": "r²SCAN with spin–orbit coupling", "program": "dft", "known_error": "In our tests on 11 semiconductors with no atom heavier than tellurium, r²SCAN's split-off energies were typically 5% under the measured ones (in Carrier and Wei, arXiv:cond-mat/0403409), while its gaps are usually too narrow, and its spin splittings have had only one test against measurement (Sakano et al., arXiv:1205.3005)."}, "notes": ["The bands, and so the gap, were made self-consistent with spin–orbit coupling, with no atom moved.", "The crystal has an inversion, which with time reversal keeps every level twofold, so no band's spins are split.", "The remaining notes are on the crystal's structure and ground state.", "Without spin–orbit coupling, the gap in r²SCAN+rVV10 of a halide of Tl or Pb is typically about 10% too narrow."], "caution": "Some of these results are doubtful; see the notes after them.", "values": {"r²SCAN_gap_without_the_coupling_eV": 3.78, "r²SCAN_gap_with_the_coupling_eV": 3.69, "valence_top_at": "Γ", "conduction_bottom_at": "Γ", "valence_spin_splitting_meV": 0, "valence_spin_splitting_coefficient_α_eV_Å": 0, "conduction_spin_splitting_meV": 0, "conduction_spin_splitting_coefficient_α_eV_Å": 0}, "structure": {"cell": {"a": 7.256, "c": 6.871}, "sites": [["Na", "1a", 0, 0, 0], ["Tl", "2d", "1/3", "2/3", 0.3395], ["Al", "1b", 0, 0, 0.5], ["Br", "6i", 0.1635, 0.8365, 0.7108]], "relaxed_in": "r²SCAN+rVV10", "starting_structure": "a calculated one from the Alexandria database"}, "ground_state": {"method": "r²SCAN+rVV10", "program": "dft", "energy_above_hull_meV_per_atom": 54, "magnetic_order": "none"}, "notes_on_the_results": {"notes": ["Without the coupling, the valence edge at Γ has three levels within 276 meV. With it, the second pair of levels there lies 177 meV lower than the first, and the third 435 meV lower. The closest fit to one threefold level has a split-off energy of 289 meV. That doesn't count as a value, since without the coupling another level lies only 287 meV beyond them, and may be among those pairs.", "Without the coupling, the conduction edge isn't a threefold level that lies clear of the other bands, so it gets no split-off energy."]}, "run_times": {"this_property": ["r²SCAN single point, 2 runs (10 atoms): 7 s (48 k-points) and 15 s (150 k-points) on 4 vCPUs (Intel Xeon).", "r²SCAN single point with band energies, 2 runs (10 atoms, 48 k-points): 12 s (bands at 3 k-points) and 27 s (bands at 39 k-points) on 4 vCPUs (Intel Xeon).", "r²SCAN+SOC single point with band energies (10 atoms, 48 k-points, with a search for the band edges over many further k-points): 26 s on 16 vCPUs (Intel Xeon).", "Together these used 11 vCPU-minutes."]}}